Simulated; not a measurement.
{"formula": "CaZrGeO5", "space_group": "P-1", "property": "quasiparticle band gap", "method": {"name": "G₀W₀ from r²SCAN, without phonons or spin–orbit coupling, but for the values that name the coupling", "program": "dft", "known_error": "In our tests on 47 oxides of early transition metals, G₀W₀ from r²SCAN was nearly always too wide: by 0.3 eV on average against ten band gaps, and by 1.2 against 37 edges of absorption. With Ti, V or Cr that is probably partly because our basis is incomplete."}, "notes": ["For the gap with spin–orbit coupling, each band edge is moved as the coupling moves it in r²SCAN.", "Excitons absorb light below this gap: by some tens of meV in a covalent semiconductor, by up to several tenths of an eV in an oxide, and by 1 to 4 eV where molecular ions or separate groups, such as NO₂⁻ or VO₄³⁻, hold them.", "The DFT code gives the quasiparticle levels, and our own scripts extrapolate them in plane waves and k-points and interpolate them onto a denser mesh of k-points.", "Coordinates of k are in the reciprocal axes of the conventional cell."], "caution": "Some of these results are doubtful; see the notes after them.", "values": {"band_gap_eV": 6.44, "gap_type": "indirect, but nearly direct", "valence_top_at": "zone-boundary point k = (0, 0.5, −0.5)", "conduction_bottom_at": "Γ", "least_direct_gap_eV": 6.5, "least_direct_gap_at": "Γ", "numerical_error_eV": 0.07, "quasiparticle_weight_at_valence_top": 0.77, "quasiparticle_weight_at_conduction_bottom": 0.83, "gap_between_the_same_states_in_r²SCAN_eV": 4.56, "gap_between_the_same_states_with_bare_exchange_eV": 14.8, "band_gap_with_spin_orbit_eV": 6.44, "least_direct_gap_with_spin_orbit_eV": 6.49}, "structure": {"cell": {"a": 5.579, "b": 5.79, "c": 7.469, "alpha": 104.42, "beta": 101.78, "gamma": 107.29}, "sites": [["Ca", "2i", 0.3462, 0.6811, 0.2052], ["Zr", "1a", 0, 0, 0], ["Zr", "1b", 0, 0, 0.5], ["Ge", "2i", 0.3148, 0.6747, 0.7508], ["O", "2i", 0.0734, 0.6627, 0.8728], ["O", "2i", 0.1028, 0.9303, 0.2509], ["O", "2i", 0.2829, 0.3748, 0.6045], ["O", "2i", 0.3112, 0.891, 0.6251], ["O", "2i", 0.3975, 0.2459, 0.0567]], "relaxed_in": "r²SCAN", "starting_structure": "a calculated one from the Materials Project"}, "ground_state": {"method": "r²SCAN", "program": "dft", "energy_above_hull_meV_per_atom": 10, "band_gap_eV": 4.53, "magnetic_order": "none"}, "notes_on_the_results": {"notes": ["Other k-points, in another valley or along a flat band, lie so near an edge in energy that whether the gap is direct is too close to tell. Taken at face value, the valence band is 0.01 eV lower at a point near k = (0.25, 0.29, −0.49) than at the zone-boundary point k = (0, 0.5, −0.5).", "In r²SCAN the valence-band top lies elsewhere, at Γ. G₀W₀ puts the band there 0.06 eV below its own top.", "On 36 k-points, with the screening and the empty bands cut off at 100 eV, G₀W₀'s gap is an unconverged 6.17 eV. Extrapolating the mesh, from 12 and 36 points, changes that by −0.02 eV. Extrapolating the basis, by runs with harder PAW files and cutoffs of up to 260 eV on a coarser mesh, and by a remainder that is fitted to higher cutoffs in small cells, changes it by +0.28 eV. An edge lies between the mesh's points, where the correction is interpolated. The numerical error is about ±0.07 eV, mostly from the basis.", "Spin–orbit coupling changes r²SCAN's gap by under 0.02 eV."]}, "run_times": {"this_property": ["G₀W₀@r²SCAN quasiparticle energies with their ground state, 4 runs (16 atoms): from 12 s (4 k-points, 549 bands, 100 eV screening cutoff) to 51 s (4 k-points, 1,090 bands, 165 eV screening cutoff) on 4 vCPUs (AMD EPYC), summing to 2.1 min.", "G₀W₀@r²SCAN quasiparticle energies with their ground state, 2 runs (16 atoms): 26 s (36 k-points, 549 bands, 100 eV screening cutoff) and 36 s (4 k-points, 2,092 bands, 260 eV screening cutoff) on 16 vCPUs (AMD EPYC).", "r²SCAN single point with band energies (16 atoms, 48 k-points, bands at 23 k-points): 32 s on 4 vCPUs (Intel Xeon Platinum 8375C).", "r²SCAN+SOC single point with band energies (16 atoms, 48 k-points, with a search for the band edges over many further k-points): 16 s on 16 vCPUs (AMD EPYC).", "r²SCAN single point with band energies (16 atoms, 48 k-points, bands at 1 k-point): 13 s on 4 vCPUs (AMD EPYC).", "Together these used 32 vCPU-minutes."]}}